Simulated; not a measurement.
{"formula": "Zn4P6N12Te", "space_group": "I-43m", "property": "surface energy and band edges", "of": {"face": "(1 0 0)", "termination": "half a plane of P, with 2 Zn at 0.58 Å beneath it as cut"}, "method": {"name": "r²SCAN on a slab, with HSE06 for the band edges that are marked so", "program": "dft", "known_error": "In our tests on ten faces, ionisation energies were on average 0.4 eV off in HSE06 and 0.8 in r²SCAN, and up to 1.1 and 1.7 too low (MgO), and seven faces' affinities 0.3 and 0.4 eV off on average, and up to 0.9 and 1.2; the surface energy is untested."}, "notes": ["The band edges are the crystal's own, and leave out the face's states in the gap.", "The cut leaves half of one plane on each side, and a face that ends in a whole plane can have very different values.", "The cut breaks 5.8 P–N (1.63 Å) and 5.8 Zn–N (2.02 Å) bonds per nm², for the two new faces together.", "The slab is bare and stoichiometric. A learned potential (PET-OMat) chose its cut and starting positions, from which r²SCAN relaxed it, with its middle held. A reconstruction may have been missed.", "The remaining notes are on the crystal's structure and ground state.", "The gap in r²SCAN is typically 20 to 30% too narrow, by our tests.", "With spin–orbit coupling a gap in r²SCAN is usually too narrow, so it needn't be nearer the real one than the gap without."], "caution": "Some of these results are doubtful; see the notes after them.", "values": {"surface_energy_J_per_m2": 2.06, "ionisation_energy_eV": 6.53, "electron_affinity_eV": 1.53, "ionisation_energy_hse06_eV": 6.89, "electron_affinity_hse06_eV": 1.09, "gap_at_face_eV": 1.49, "filled_surface_states_above_valence_top_eV": 0.98, "empty_surface_states_below_conduction_bottom_eV": 2.52, "tensile_surface_stress_averaged_over_directions_N_per_m": 2.7, "outer_atoms_move_out_from_slab_middle_A": {"P": 0.14}}, "structure": {"cell": {"a": 8.3}, "sites": [["Zn", "8c", 0.1804, 0.1804, 0.1804], ["P", "12d", 0.25, 0.5, 0], ["N", "24g", 0.1423, 0.1423, 0.4172], ["Te", "2a", 0, 0, 0]], "relaxed_in": "r²SCAN", "starting_structure": "a guess, made by putting other elements into another crystal's structure, and relaxing or resizing it with learned potentials", "slab": {"atoms": 115, "thickness_A": 20.8, "surface_cell": {"a": 8.3, "b": 8.3, "gamma": 90.0}}}, "ground_state": {"method": "r²SCAN", "program": "dft", "energy_above_hull_meV_per_atom": 0, "magnetic_order": "none"}, "notes_on_the_results": {"notes": ["Relaxing forms new N–N bonds of 1.49 Å.", "The face's states suggest that broken P–N bonds are left dangling, and a face that rebonds can have a far lower energy and other band edges.", "The values leave out spin–orbit coupling, which takes the crystal's gap from 5.00 to 4.87 eV, and can move both band edges."]}, "run_times": {"this_property": ["The learned potential PET-OMat, first guess at the structure, which DFT may not use (23 atoms): 10 s on 4 vCPUs (AMD EPYC).", "The learned potential PET-OMat, screening and relaxations of candidate slabs, 4 runs: from 2.2 min (at most 128 atoms, 1 face) to 6.7 min (at most 128 atoms, 6 faces) on 16 vCPUs (AMD EPYC), summing to 17 min.", "r²SCAN single point, 20 runs: from 20 s (69 atoms, 9 k-points, cell with vacuum) to 6.9 min (138 atoms, 40 k-points, cell with vacuum) on 16 vCPUs (AMD EPYC), summing to 36 min.", "r²SCAN single point, 5 runs: from 13 s (23 atoms, 54 k-points) to 50 s (46 atoms, 30 k-points) on 4 vCPUs (AMD EPYC), summing to 2.4 min.", "r²SCAN relaxation in a fixed cell, 7 runs (cell with vacuum): from 24 s (69 atoms, 4 k-points, 6 steps) to 9.0 min (138 atoms, 24 k-points, 9 steps) on 16 vCPUs (AMD EPYC), summing to 20 min.", "r²SCAN single point with band energies, 2 runs (cell with vacuum): 78 s (115 atoms, 9 k-points, bands at 16 k-points) and 3.7 min (138 atoms, 12 k-points, bands at 17 k-points) on 16 vCPUs (AMD EPYC).", "r²SCAN single point with band energies (23 atoms, 3×3×3 k-mesh, bands at 1 k-point): 9 s on 4 vCPUs (AMD EPYC).", "HSE06 single point with band energies (23 atoms, 3×3×3 k-mesh, bands at 5 k-points): 25 s on 16 vCPUs (AMD EPYC).", "HSE06 single point, 3 runs (cell with vacuum): from 76 s (69 atoms, 4 k-points) to 5.8 min (92 atoms, 6 k-points) on 16 vCPUs (AMD EPYC), summing to 12 min.", "Together these used 24 vCPU-hours.", "These runs were for 6 cuts of its faces together."]}}